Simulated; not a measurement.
{"formula": "Y6N5", "space_group": "C2/m", "property": "relaxed structure and formation energy", "method": {"name": "r²SCAN", "program": "dft", "known_error": "On compounds other than oxides and halides in our tests, it missed measured formation enthalpies by 0.06 eV per atom and volumes by 1.6% on average. Its competing phases and elements may have used any of our builds. Put on one zero, their energies agreed within 0.13 meV per atom in nine of ten, but about one magnetic run in fifty ended in another state."}, "notes": ["A learned potential took the relaxation's first steps, and DFT finished it. No distortion of lower symmetry was looked for, except any that an order of spins or orbitals brings, so the crystal may be unstable against one.", "The hull is built from a list of measured and predicted phases of these elements, in the same method. Most of those were relaxed by a learned potential and then loosely by DFT, which in a few left the potential's cell as it was.", "In our tests the cohesive energies of 22 transition metals missed by 0.4 eV per atom on average, and a compound carries its elements' errors in proportion.", "The states at the Fermi level are averaged over about 0.1 eV.", "A label such as Y1 counts that element's sites, in the structure's order.", "The formation energy is relative to hcp Y (ferromagnetic in r²SCAN, unlike the real metal; the moments lower that metal by about 40 meV per Y atom) and N₂ molecules.", "Our list of phases has no other structure of this formula, so none was compared."], "structure": {"cell": {"a": 6.032, "b": 10.429, "c": 6.03, "beta": 109.64}, "sites": [["Y", "4i", 0.2391, 0, 0.7615], ["Y", "8j", 0.2416, 0.1738, 0.2466], ["N", "2a", 0, 0, 0], ["N", "4g", 0, 0.3318, 0], ["N", "4h", 0, 0.1668, 0.5]], "relaxed_in": "r²SCAN", "before_relaxation": {"source": "a calculated one from the Alexandria database", "space_group": "C2/m", "cell": {"a": 6.06, "b": 10.479, "c": 6.058, "beta": 109.65}, "sites": [["Y", "4i", 0.2389, 0, 0.7613], ["Y", "8j", 0.2415, 0.1739, 0.2466], ["N", "2a", 0, 0, 0], ["N", "4g", 0, 0.3315, 0], ["N", "4h", 0, 0.1665, 0.5]]}}, "values": {"formation_energy_eV_per_atom": -1.771, "energy_above_hull_meV_per_atom": 10, "cohesive_energy_eV_per_atom": 6.2, "band_gap_eV": 0.0, "states_at_fermi_level_per_eV_per_atom": 0.19, "unenhanced_sommerfeld_coefficient_mJ_per_K2_per_mol_of_atoms": 0.44, "density_g_per_cm3": 5.61, "volume_Å3_per_atom": 16.24, "magnetic_order": "none", "dimensions_of_bonding": 3, "is_polar": false, "nearest_neighbours_Å": {"Y–N": 2.35}, "neighbours": {"Y1": "5 N (1 at 2.35, 2 at 2.46 and 2 at 2.47 Å) and 12 Y at 3.41 to 3.63 Å", "Y2": "5 N at 2.37 to 2.49 Å and 12 Y at 3.39 to 3.63 Å", "N1": "6 Y (2 at 2.35 and 4 at 2.48 Å)", "N2": "6 Y (2 at 2.37, 2 at 2.47 and 2 at 2.49 Å)", "N3": "6 Y (4 at 2.44 and 2 at 2.46 Å)"}, "lowest_mixture_of_other_formulas": [{"formula": "YN", "space_group": "Fm-3m", "share_of_atoms": 0.909, "formation_energy_eV_per_atom": -1.959, "structure_is_from": "the Materials Project"}, {"formula": "Y", "share_of_atoms": 0.091}], "energy_above_that_mixture_meV_per_atom": 10}, "notes_on_the_results": {"notes": ["Through its 5 N, each Y shares edges with 8 Y, and corners with 9 Y (Y–N–Y 94 to 180°).", "The relaxed crystal is itself among the listed phases, one from Alexandria.", "No lower state came from starting with parallel spins."]}, "run_times": {"relaxation_and_ground_state": ["The learned potential PET-MAD, first guess at the structure, which DFT may not use (11 atoms): 12 s on 4 vCPUs (AMD EPYC).", "r²SCAN single point, 2 runs (11 atoms): 13 s (60 k-points, spin-polarised) and 14 s (192 k-points, light settings) on 4 vCPUs (AMD EPYC).", "r²SCAN single point, 3 runs (11 atoms): from 7 s (192 k-points, spin-polarised, light settings) to 10 s (8×8×8 k-mesh) on 16 vCPUs (AMD EPYC), summing to 25 s.", "r²SCAN relaxation (11 atoms, 6×6×6 k-mesh, 5 steps): 8 s on 16 vCPUs (AMD EPYC).", "r²SCAN single point with band energies (11 atoms, 256 k-points, bands at 402 k-points): 20 s on 16 vCPUs (AMD EPYC).", "Together these used 17 vCPU-minutes."]}}